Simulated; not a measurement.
{"material": "amorphous Ti₀.₉Al₀.₁O₁.₉₅ on Ge", "family": "amorphous insulators on silicon, germanium and other cubic channels", "design": {"channel": "Ge", "host": "Ti", "guest": "Al", "share": 0.1, "nitrogen": 0}, "what": "one periodic stack of amorphous Ti₀.₉Al₀.₁O₁.₉₅ and Ge(001), with two interfaces", "formula": "Al4Ti39Ge88O100", "method": "A stack is periodic, with two abrupt interfaces on Ge(001), and has no native oxide, interlayer, hydrogen or fixed charge. The insulator has just enough extra anions to take the electrons of the faces' cut bonds. The insulator was melted and quenched between the faces by the learned potential PET-MAD, with every mass set to 25 u, under restraints that keep the channel whole, its back bonds free of anions, the anions apart and the film unpolarised. Then r²SCAN relaxed it for up to about eight steps at one k-point, with the channel's inner planes held, and lined up the two sides by the potentials at their atoms. The insulator's edges are medians over 6 cells of the glass alone, which PET-MAD quenched and r²SCAN relaxed. They are from PBE0 with 1/ε∞ of exact exchange, in one snapshot of PET-MAD's zero-point and 300 K vibrations. The channel's edges are HSE06's at r²SCAN's lattice, with the valence edge raised as spin–orbit coupling raises r²SCAN's. The code is our DFT code, but for the channel's lattice and spin–orbit shift and the glass's ε∞, which are VASP's.", "check_against_measurements": {"summary": "This method failed its check, against internal photoemission from one group on 12 channels and photoemission from seven groups on silicon. Between channels, a change in the insulator's conduction edge over the channel's valence edge was 0.68 eV off (root mean square), where 0.5 was allowed and predicting no change gives 0.70. A change of insulator was 0.69 eV off for electrons, against 0.64, and 0.87 for holes, against 0.92. Without silica, both were about twice as far off as predicting no change. Against internal photoemission, the conduction edges of insulators other than silica lay 0.5 eV too low on silicon, on average, and 0.5 eV too high on germanium. Barriers for holes were 0.7 eV too high on average, and Al₂O₃'s and HfO₂'s on silicon 0.9 to 2.3 eV too high. Nine of the alloy channels weren't compared, SiGe among them. The channel's gap, which the barrier for electrons subtracts, is unchecked, as are the density, the permittivity and the bonds.", "properties": {}}, "caveats": ["The potential feels no long-range field, and it sets where the ions near the interface end up, and so the interface's dipole. Melting eight pairs again in r²SCAN moved their mean barriers by up to 0.7 eV, and the standard errors leave that out.", "A stack has a gap if r²SCAN gives it over 0.3 eV at its one k-point. The others are averaged in, and the mean is unsound if they are the majority.", "By our own rule, a cell is partly crystallised if its cations' strongest Bragg peak is over half a perfect crystal's. Glassy ones have 0.15 to 0.4 of it, and some lie between.", "The hybrid's gaps of these glasses can miss those of real films by about 2 eV either way. Silica's is 9.9 eV against a measured 8.9 (Afanas'ev and Stesmans, 2000)."], "this_stack": {"electron_barrier_ev": 1.184, "hole_barrier_ev": 2.952, "r2scan_gap_at_one_k_point_ev": 0.917}, "mean_of_all_stacks": {"electron_barrier_ev": 1.096, "hole_barrier_ev": 3.04, "percent_with_a_gap": 100.0}, "partly_crystallised": false, "strongest_bragg_peak_of_the_cations": 0.187, "mean_atom_of_the_channel_faces": {"bonds_to_insulator_anions": 2.062, "bonds_to_insulator_cations": 0.062, "bonds_along_the_face": 0.0, "share_with_under_four_bonds": 0.0}, "largest_force_left_ev_angstrom": 0.083, "quench_ps": 14.7, "structure_from_learned_potential": {"lattice_angstrom": [[11.361, 0.0, 0.0], [0.0, 11.361, 0.0], [0.0, 0.0, 31.37]], "sites_fractional": [["Ge", 0.975, 0.9689, 0.4438], ["Ge", 0.2665, 0.2873, 0.4483], ["Ge", 0.0053, 0.5304, 0.4492], ["Ge", 0.2316, 0.7193, 0.4593], ["Ge", 0.4939, 0.0321, 0.4612], ["Ge", 0.7191, 0.2313, 0.4596], ["Ge", 0.4764, 0.4904, 0.4508], ["Ge", 0.7716, 0.767, 0.4526], ["Ge", 0.1149, 0.3836, 0.4064], ["Ge", 0.3705, 0.1326, 0.4078], ["Ge", 0.1301, 0.8625, 0.4079], ["Ge", 0.3664, 0.6256, 0.4068], ["Ge", 0.6232, 0.3752, 0.4105], ["Ge", 0.8618, 0.1264, 0.41], ["Ge", 0.611, 0.8793, 0.4157], ["Ge", 0.872, 0.6352, 0.4027], ["Ge", 0.9942, 0.2474, 0.3642], ["Ge", 0.2495, 0.9989, 0.3641], ["Ge", 0.0038, 0.7511, 0.3598], ["Ge", 0.2458, 0.5003, 0.3612], ["Ge", 0.5017, 0.2516, 0.3629], ["Ge", 0.7405, 0.9971, 0.365], ["Ge", 0.4983, 0.7523, 0.3653], ["Ge", 0.7477, 0.498, 0.3635], ["Ge", 0.125, 0.125, 0.3169], ["Ge", 0.375, 0.375, 0.3169], ["Ge", 0.125, 0.625, 0.3169], ["Ge", 0.375, 0.875, 0.3169], ["Ge", 0.625, 0.125, 0.3169], ["Ge", 0.875, 0.375, 0.3169], ["Ge", 0.625, 0.625, 0.3169], ["Ge", 0.875, 0.875, 0.3169], ["Ge", 0.0, 0.0, 0.2716], ["Ge", 0.25, 0.25, 0.2716], ["Ge", 0.0, 0.5, 0.2716], ["Ge", 0.25, 0.75, 0.2716], ["Ge", 0.5, 0.0, 0.2716], ["Ge", 0.75, 0.25, 0.2716], ["Ge", 0.5, 0.5, 0.2716], ["Ge", 0.75, 0.75, 0.2716], ["Ge", 0.125, 0.375, 0.2264], ["Ge", 0.375, 0.125, 0.2264], ["Ge", 0.125, 0.875, 0.2264], ["Ge", 0.375, 0.625, 0.2264], ["Ge", 0.625, 0.375, 0.2264], ["Ge", 0.875, 0.125, 0.2264], ["Ge", 0.625, 0.875, 0.2264], ["Ge", 0.875, 0.625, 0.2264], ["Ge", 0.0, 0.25, 0.1811], ["Ge", 0.25, 0.0, 0.1811], ["Ge", 0.0, 0.75, 0.1811], ["Ge", 0.25, 0.5, 0.1811], ["Ge", 0.5, 0.25, 0.1811], ["Ge", 0.75, 0.0, 0.1811], ["Ge", 0.5, 0.75, 0.1811], ["Ge", 0.75, 0.5, 0.1811], ["Ge", 0.125, 0.125, 0.1358], ["Ge", 0.375, 0.375, 0.1358], ["Ge", 0.125, 0.625, 0.1358], ["Ge", 0.375, 0.875, 0.1358], ["Ge", 0.625, 0.125, 0.1358], ["Ge", 0.875, 0.375, 0.1358], ["Ge", 0.625, 0.625, 0.1358], ["Ge", 0.875, 0.875, 0.1358], ["Ge", 0.0047, 0.9973, 0.0894], ["Ge", 0.2504, 0.2465, 0.0903], ["Ge", 0.9977, 0.5023, 0.0921], ["Ge", 0.2601, 0.7429, 0.0917], ["Ge", 0.5045, 0.9971, 0.0907], ["Ge", 0.7548, 0.2436, 0.0883], ["Ge", 0.505, 0.5, 0.0886], ["Ge", 0.7464, 0.7541, 0.0868], ["Ge", 0.1237, 0.3788, 0.0489], ["Ge", 0.3782, 0.1173, 0.0475], ["Ge", 0.1431, 0.874, 0.049], ["Ge", 0.3821, 0.6259, 0.0423], ["Ge", 0.6327, 0.3737, 0.044], ["Ge", 0.8809, 0.1155, 0.041], ["Ge", 0.624, 0.8856, 0.0395], ["Ge", 0.8798, 0.6259, 0.0453], ["Ge", 0.9927, 0.2692, 0.0013], ["Ge", 0.271, 0.9861, 0.9993], ["Ge", 0.0378, 0.73, 0.0075], ["Ge", 0.2532, 0.4904, 0.0026], ["Ge", 0.4798, 0.2649, 0.0055], ["Ge", 0.7551, 0.0033, 0.9894], ["Ge", 0.4761, 0.7779, 0.9959], ["Ge", 0.7783, 0.4814, 0.9995], ["O", 0.5278, 0.9187, 0.6602], ["Ti", 0.2894, 0.538, 0.6361], ["Ti", 0.5802, 0.5316, 0.6124], ["Ti", 0.9774, 0.079, 0.8626], ["O", 0.6833, 0.1242, 0.7485], ["O", 0.8855, 0.3742, 0.9752], ["O", 0.8189, 0.4438, 0.8937], ["O", 0.9833, 0.7619, 0.7666], ["Ti", 0.1935, 0.4543, 0.7817], ["Ti", 0.9352, 0.6123, 0.7732], ["O", 0.1939, 0.2466, 0.4952], ["O", 0.1601, 0.4391, 0.6394], ["O", 0.1476, 0.8473, 0.6392], ["O", 0.7648, 0.8556, 0.684], ["O", 0.4991, 0.2547, 0.9501], ["Ti", 0.7858, 0.488, 0.6928], ["O", 0.1513, 0.9352, 0.747], ["O", 0.909, 0.4937, 0.4908], ["O", 0.8826, 0.585, 0.8273], ["O", 0.0538, 0.5117, 0.7615], ["O", 0.4194, 0.575, 0.5925], ["O", 0.7303, 0.1184, 0.9527], ["O", 0.4088, 0.0154, 0.5082], ["O", 0.9316, 0.0064, 0.7195], ["O", 0.4578, 0.6849, 0.8143], ["O", 0.5167, 0.5683, 0.496], ["Ti", 0.825, 0.6026, 0.8792], ["O", 0.7721, 0.0187, 0.8605], ["O", 0.2067, 0.6552, 0.8892], ["Al", 0.1782, 0.1767, 0.9234], ["O", 0.4038, 0.2731, 0.8224], ["O", 0.532, 0.7231, 0.9479], ["Ti", 0.8363, 0.8977, 0.6326], ["O", 0.9527, 0.6549, 0.9147], ["Ti", 0.5746, 0.5752, 0.9316], ["O", 0.0128, 0.0175, 0.8107], ["Ti", 0.9893, 0.9218, 0.7649], ["O", 0.5905, 0.4638, 0.8094], ["O", 0.9576, 0.0137, 0.6244], ["O", 0.0535, 0.2446, 0.9496], ["O", 0.2921, 0.2676, 0.9039], ["O", 0.967, 0.6484, 0.5566], ["O", 0.3218, 0.9395, 0.6892], ["O", 0.0726, 0.0234, 0.4821], ["O", 0.9835, 0.9577, 0.8986], ["O", 0.7967, 0.8827, 0.9571], ["Ti", 0.5583, 0.8568, 0.5995], ["Ti", 0.9435, 0.1369, 0.6708], ["O", 0.3281, 0.0366, 0.8445], ["O", 0.4785, 0.4462, 0.8891], ["O", 0.258, 0.5698, 0.8116], ["Ti", 0.5323, 0.3533, 0.8433], ["O", 0.37, 0.8213, 0.6054], ["O", 0.5509, 0.0278, 0.9031], ["O", 0.1172, 0.0772, 0.6716], ["O", 0.5462, 0.177, 0.6555], ["Al", 0.5944, 0.612, 0.824], ["O", 0.8936, 0.2127, 0.8817], ["Ti", 0.0982, 0.139, 0.5191], ["O", 0.0747, 0.8837, 0.5669], ["O", 0.1169, 0.6193, 0.4726], ["O", 0.7228, 0.563, 0.9567], ["O", 0.2884, 0.3963, 0.7388], ["Ti", 0.9136, 0.8314, 0.9216], ["Ti", 0.3489, 0.7069, 0.5642], ["O", 0.6796, 0.5777, 0.5675], ["Ti", 0.9306, 0.3463, 0.9106], ["Ti", 0.1232, 0.9888, 0.6122], ["Ti", 0.7565, 0.9915, 0.7289], ["Ti", 0.6053, 0.7962, 0.6887], ["Al", 0.608, 0.6557, 0.5258], ["O", 0.8754, 0.8732, 0.4708], ["O", 0.7657, 0.3332, 0.7038], ["O", 0.7161, 0.1819, 0.583], ["Al", 0.291, 0.8114, 0.6562], ["O", 0.0546, 0.4401, 0.8968], ["O", 0.3974, 0.4317, 0.6589], ["O", 0.8136, 0.7856, 0.8712], ["O", 0.1261, 0.1419, 0.8714], ["O", 0.4901, 0.4925, 0.9671], ["O", 0.5737, 0.9148, 0.8272], ["Ti", 0.5687, 0.217, 0.5975], ["O", 0.2429, 0.1176, 0.7747], ["O", 0.3749, 0.3829, 0.4695], ["O", 0.2944, 0.7443, 0.5099], ["O", 0.3425, 0.3458, 0.9976], ["O", 0.3005, 0.044, 0.6193], ["O", 0.9197, 0.4914, 0.662], ["Ti", 0.6825, 0.116, 0.895], ["Ti", 0.0583, 0.7455, 0.5914], ["Ti", 0.5238, 0.8014, 0.776], ["O", 0.5328, 0.3103, 0.7256], ["O", 0.7425, 0.6866, 0.5003], ["O", 0.3448, 0.1632, 0.6941], ["Ti", 0.8512, 0.5563, 0.5407], ["O", 0.1886, 0.0798, 0.5616], ["O", 0.0246, 0.8232, 0.9638], ["Ti", 0.3898, 0.3274, 0.7034], ["O", 0.7628, 0.2922, 0.5079], ["O", 0.118, 0.6099, 0.984], ["O", 0.5212, 0.7119, 0.7261], ["O", 0.6588, 0.5324, 0.6625], ["Ti", 0.8371, 0.2695, 0.5603], ["O", 0.6338, 0.2452, 0.8655], ["O", 0.7144, 0.8961, 0.5949], ["O", 0.5846, 0.725, 0.6334], ["O", 0.2075, 0.6546, 0.5894], ["O", 0.1989, 0.8171, 0.8231], ["O", 0.8153, 0.9236, 0.7812], ["O", 0.5221, 0.7673, 0.5494], ["O", 0.5846, 0.3757, 0.6016], ["O", 0.3854, 0.8924, 0.7758], ["Ti", 0.0186, 0.3698, 0.6538], ["O", 0.6146, 0.9054, 0.7377], ["Ti", 0.256, 0.9506, 0.7978], ["O", 0.9606, 0.1908, 0.5378], ["Ti", 0.6563, 0.2209, 0.7044], ["O", 0.6541, 0.6106, 0.8762], ["Ti", 0.7356, 0.8748, 0.83], ["O", 0.4275, 0.2212, 0.5635], ["O", 0.6128, 0.125, 0.4767], ["O", 0.2164, 0.0622, 0.9565], ["Ti", 0.3677, 0.0792, 0.5612], ["O", 0.3715, 0.8823, 0.9773], ["O", 0.1687, 0.3255, 0.8153], ["O", 0.6727, 0.7327, 0.8001], ["O", 0.2507, 0.4799, 0.9457], ["O", 0.8125, 0.5826, 0.7379], ["Ti", 0.4549, 0.9493, 0.8665], ["Ti", 0.1128, 0.5734, 0.9216], ["O", 0.8638, 0.4244, 0.5724], ["Ti", 0.4256, 0.0489, 0.6553], ["O", 0.7791, 0.1001, 0.6764], ["Ti", 0.2965, 0.7057, 0.8433], ["O", 0.5034, 0.0303, 0.5931], ["O", 0.0111, 0.2663, 0.6981], ["O", 0.9237, 0.7721, 0.6248], ["O", 0.3901, 0.8127, 0.8777], ["Ti", 0.3889, 0.3701, 0.9324], ["O", 0.9432, 0.2488, 0.6237], ["Ti", 0.2224, 0.0563, 0.714], ["Ti", 0.2627, 0.2033, 0.8281], ["O", 0.2938, 0.663, 0.6706]]}, "structure_after_r2scan": {"lattice_angstrom": [[11.361, 0.0, 0.0], [0.0, 11.361, 0.0], [0.0, 0.0, 31.37]], "sites_fractional": [["Ge", 0.9768, 0.9687, 0.4428], ["Ge", 0.2696, 0.2877, 0.4477], ["Ge", 0.0106, 0.53, 0.4469], ["Ge", 0.232, 0.7196, 0.4567], ["Ge", 0.4987, 0.0313, 0.4586], ["Ge", 0.7196, 0.2299, 0.4572], ["Ge", 0.4783, 0.4888, 0.4491], ["Ge", 0.7773, 0.7682, 0.4514], ["Ge", 0.1185, 0.382, 0.4058], ["Ge", 0.3717, 0.1323, 0.4075], ["Ge", 0.1302, 0.8637, 0.407], ["Ge", 0.3685, 0.6249, 0.406], ["Ge", 0.6253, 0.3751, 0.4098], ["Ge", 0.8643, 0.1257, 0.4097], ["Ge", 0.6138, 0.8772, 0.4155], ["Ge", 0.8755, 0.6353, 0.402], ["Ge", 0.9956, 0.2475, 0.3633], ["Ge", 0.2502, 0.9994, 0.3632], ["Ge", 0.0053, 0.7519, 0.3588], ["Ge", 0.2466, 0.5008, 0.3604], ["Ge", 0.5019, 0.2522, 0.3622], ["Ge", 0.7417, 0.997, 0.3644], ["Ge", 0.4995, 0.7521, 0.3641], ["Ge", 0.749, 0.4987, 0.3625], ["Ge", 0.125, 0.125, 0.3169], ["Ge", 0.375, 0.375, 0.3169], ["Ge", 0.125, 0.625, 0.3169], ["Ge", 0.375, 0.875, 0.3169], ["Ge", 0.625, 0.125, 0.3169], ["Ge", 0.875, 0.375, 0.3169], ["Ge", 0.625, 0.625, 0.3169], ["Ge", 0.875, 0.875, 0.3169], ["Ge", 0.0, 0.0, 0.2716], ["Ge", 0.25, 0.25, 0.2716], ["Ge", 0.0, 0.5, 0.2716], ["Ge", 0.25, 0.75, 0.2716], ["Ge", 0.5, 0.0, 0.2716], ["Ge", 0.75, 0.25, 0.2716], ["Ge", 0.5, 0.5, 0.2716], ["Ge", 0.75, 0.75, 0.2716], ["Ge", 0.125, 0.375, 0.2264], ["Ge", 0.375, 0.125, 0.2264], ["Ge", 0.125, 0.875, 0.2264], ["Ge", 0.375, 0.625, 0.2264], ["Ge", 0.625, 0.375, 0.2264], ["Ge", 0.875, 0.125, 0.2264], ["Ge", 0.625, 0.875, 0.2264], ["Ge", 0.875, 0.625, 0.2264], ["Ge", 0.0, 0.25, 0.1811], ["Ge", 0.25, 0.0, 0.1811], ["Ge", 0.0, 0.75, 0.1811], ["Ge", 0.25, 0.5, 0.1811], ["Ge", 0.5, 0.25, 0.1811], ["Ge", 0.75, 0.0, 0.1811], ["Ge", 0.5, 0.75, 0.1811], ["Ge", 0.75, 0.5, 0.1811], ["Ge", 0.125, 0.125, 0.1358], ["Ge", 0.375, 0.375, 0.1358], ["Ge", 0.125, 0.625, 0.1358], ["Ge", 0.375, 0.875, 0.1358], ["Ge", 0.625, 0.125, 0.1358], ["Ge", 0.875, 0.375, 0.1358], ["Ge", 0.625, 0.625, 0.1358], ["Ge", 0.875, 0.875, 0.1358], ["Ge", 0.0029, 0.9982, 0.09], ["Ge", 0.2492, 0.2473, 0.0906], ["Ge", 0.9961, 0.5034, 0.0915], ["Ge", 0.258, 0.7445, 0.092], ["Ge", 0.5037, 0.9974, 0.0916], ["Ge", 0.7539, 0.2446, 0.0887], ["Ge", 0.5053, 0.5, 0.0891], ["Ge", 0.7472, 0.7517, 0.088], ["Ge", 0.1203, 0.3767, 0.0482], ["Ge", 0.3766, 0.1171, 0.0481], ["Ge", 0.1379, 0.874, 0.0492], ["Ge", 0.3799, 0.6247, 0.0434], ["Ge", 0.6325, 0.374, 0.0435], ["Ge", 0.8777, 0.115, 0.041], ["Ge", 0.6214, 0.8798, 0.0417], ["Ge", 0.8775, 0.6271, 0.0436], ["Ge", 0.988, 0.2668, 0.0011], ["Ge", 0.2703, 0.9824, 0.0016], ["Ge", 0.0344, 0.7332, 0.0059], ["Ge", 0.2519, 0.4906, 0.0045], ["Ge", 0.4801, 0.2638, 0.0069], ["Ge", 0.7505, 0.9944, 0.9925], ["Ge", 0.4745, 0.7751, 0.9982], ["Ge", 0.7778, 0.48, 0.9983], ["O", 0.531, 0.9146, 0.6583], ["Ti", 0.2822, 0.5317, 0.6316], ["Ti", 0.5814, 0.5307, 0.6093], ["Ti", 0.9971, 0.0799, 0.8612], ["O", 0.6664, 0.1157, 0.7461], ["O", 0.8822, 0.3699, 0.9744], ["O", 0.8197, 0.4365, 0.8917], ["O", 0.971, 0.7597, 0.7657], ["Ti", 0.1843, 0.4345, 0.781], ["Ti", 0.9284, 0.608, 0.7733], ["O", 0.1962, 0.25, 0.4952], ["O", 0.1471, 0.4391, 0.6326], ["O", 0.1476, 0.8416, 0.6348], ["O", 0.7672, 0.8579, 0.6812], ["O", 0.5005, 0.2552, 0.9516], ["Ti", 0.778, 0.4825, 0.6927], ["O", 0.1428, 0.9227, 0.7415], ["O", 0.9139, 0.488, 0.4884], ["O", 0.8785, 0.5833, 0.8276], ["O", 0.0489, 0.5078, 0.7632], ["O", 0.4197, 0.5691, 0.591], ["O", 0.707, 0.1014, 0.955], ["O", 0.4112, 0.0116, 0.5057], ["O", 0.9267, 0.0088, 0.7202], ["O", 0.4558, 0.6687, 0.811], ["O", 0.5171, 0.568, 0.4945], ["Ti", 0.8215, 0.5977, 0.8802], ["O", 0.7302, 0.0085, 0.8657], ["O", 0.1945, 0.6468, 0.8859], ["Al", 0.1794, 0.174, 0.9266], ["O", 0.3932, 0.2596, 0.823], ["O", 0.5349, 0.7247, 0.9499], ["Ti", 0.8387, 0.8836, 0.6288], ["O", 0.9473, 0.6518, 0.9152], ["Ti", 0.5731, 0.5774, 0.932], ["O", 0.0327, 0.0066, 0.8103], ["Ti", 0.9831, 0.919, 0.7646], ["O", 0.5882, 0.4509, 0.8112], ["O", 0.9517, 0.004, 0.6233], ["O", 0.0458, 0.2335, 0.9495], ["O", 0.288, 0.273, 0.9122], ["O", 0.9687, 0.6454, 0.5523], ["O", 0.3211, 0.929, 0.6856], ["O", 0.0785, 0.0259, 0.48], ["O", 0.9679, 0.9641, 0.8976], ["O", 0.8009, 0.8744, 0.961], ["Ti", 0.5611, 0.8538, 0.5964], ["Ti", 0.9378, 0.1335, 0.6677], ["O", 0.3148, 0.0116, 0.8381], ["O", 0.472, 0.4457, 0.8893], ["O", 0.2625, 0.5356, 0.8133], ["Ti", 0.5202, 0.3459, 0.8451], ["O", 0.3732, 0.8123, 0.603], ["O", 0.5089, 0.0164, 0.9048], ["O", 0.1129, 0.0724, 0.6673], ["O", 0.5446, 0.1711, 0.6524], ["Al", 0.5935, 0.6013, 0.8235], ["O", 0.9121, 0.2127, 0.8742], ["Ti", 0.0982, 0.1417, 0.5168], ["O", 0.0688, 0.8812, 0.5639], ["O", 0.1204, 0.6179, 0.4715], ["O", 0.7246, 0.5589, 0.9542], ["O", 0.2749, 0.3807, 0.7363], ["Ti", 0.9102, 0.8306, 0.9217], ["Ti", 0.3525, 0.7016, 0.5605], ["O", 0.6822, 0.5729, 0.5648], ["Ti", 0.9308, 0.3399, 0.9091], ["Ti", 0.1207, 0.9845, 0.6088], ["Ti", 0.7537, 0.9897, 0.7282], ["Ti", 0.6076, 0.7909, 0.6861], ["Al", 0.6126, 0.6531, 0.5231], ["O", 0.8793, 0.8738, 0.4711], ["O", 0.7582, 0.3299, 0.7061], ["O", 0.7122, 0.1791, 0.5799], ["Al", 0.2895, 0.8022, 0.6522], ["O", 0.0558, 0.435, 0.9001], ["O", 0.3804, 0.4181, 0.6553], ["O", 0.8094, 0.7842, 0.8716], ["O", 0.1448, 0.1324, 0.8731], ["O", 0.4937, 0.4944, 0.9686], ["O", 0.5588, 0.8996, 0.826], ["Ti", 0.5658, 0.2149, 0.5947], ["O", 0.2463, 0.1008, 0.768], ["O", 0.3779, 0.3824, 0.469], ["O", 0.296, 0.7468, 0.5077], ["O", 0.3442, 0.3487, 0.9997], ["O", 0.2986, 0.0306, 0.6158], ["O", 0.9092, 0.4854, 0.6605], ["Ti", 0.642, 0.1026, 0.9002], ["Ti", 0.0596, 0.7404, 0.5875], ["Ti", 0.5236, 0.7867, 0.7734], ["O", 0.5218, 0.306, 0.7223], ["O", 0.7478, 0.6829, 0.4984], ["O", 0.3402, 0.1533, 0.6891], ["Ti", 0.8538, 0.5512, 0.5368], ["O", 0.1859, 0.0795, 0.5598], ["O", 0.0317, 0.8211, 0.96], ["Ti", 0.3784, 0.3175, 0.7001], ["O", 0.7619, 0.2952, 0.5055], ["O", 0.1111, 0.6077, 0.9851], ["O", 0.5232, 0.7023, 0.7219], ["O", 0.652, 0.5244, 0.6611], ["Ti", 0.8344, 0.2678, 0.5573], ["O", 0.6162, 0.2381, 0.8697], ["O", 0.7163, 0.89, 0.5908], ["O", 0.5899, 0.7207, 0.6308], ["O", 0.2089, 0.6503, 0.585], ["O", 0.2003, 0.7881, 0.8151], ["O", 0.8118, 0.9319, 0.7838], ["O", 0.5258, 0.763, 0.5471], ["O", 0.5813, 0.3733, 0.5996], ["O", 0.3833, 0.8748, 0.7695], ["Ti", 0.0074, 0.367, 0.6475], ["O", 0.6206, 0.891, 0.7375], ["Ti", 0.2503, 0.9253, 0.7906], ["O", 0.9574, 0.1877, 0.5351], ["Ti", 0.648, 0.2175, 0.7029], ["O", 0.6514, 0.6064, 0.8758], ["Ti", 0.7267, 0.8729, 0.8315], ["O", 0.425, 0.2152, 0.5612], ["O", 0.6147, 0.1247, 0.4758], ["O", 0.214, 0.0569, 0.9586], ["Ti", 0.3655, 0.0733, 0.5576], ["O", 0.3672, 0.8759, 0.9798], ["O", 0.1549, 0.2981, 0.8102], ["O", 0.6694, 0.725, 0.8002], ["O", 0.2542, 0.4889, 0.9475], ["O", 0.8057, 0.5766, 0.7378], ["Ti", 0.4377, 0.9287, 0.8642], ["Ti", 0.1097, 0.5714, 0.923], ["O", 0.8672, 0.4216, 0.5709], ["Ti", 0.4249, 0.0408, 0.6516], ["O", 0.7754, 0.1045, 0.6767], ["Ti", 0.2938, 0.6815, 0.8402], ["O", 0.5015, 0.0235, 0.5907], ["O", 0.0069, 0.2661, 0.6925], ["O", 0.9271, 0.7575, 0.6229], ["O", 0.381, 0.7885, 0.8761], ["Ti", 0.3886, 0.3737, 0.9355], ["O", 0.9332, 0.2401, 0.6199], ["Ti", 0.2194, 0.0441, 0.7092], ["Ti", 0.2578, 0.1803, 0.8213], ["O", 0.287, 0.6537, 0.6671]]}, "definitions": "The barrier for holes is the channel's valence edge less the insulator's, and that for electrons is the insulator's conduction edge less the channel's. By our own rule, the glass's valence edge passes over one filled level for every 20 anions, which in oxides usually puts it 0.2 to 0.7 eV under the highest, and with nitrogen can put it further. Its conduction edge passes over up to as many empty levels that are spread over fewer than ten atoms.", "run_times": ["r²SCAN and HSE06 on the channel's crystal in our DFT code (8 atoms): 44 s on 16 vCPUs (Intel Xeon).", "melt, quench and vibrations of the glass with PET-MAD, 6 runs (106 atoms): 2,330 to 3,290 s each on 4 vCPUs (AMD EPYC).", "r²SCAN relaxation of the glass in our DFT code, 6 runs (106 atoms): 191 to 702 s each on 16 vCPUs (AMD EPYC, Intel Xeon).", "levels of the glass in our DFT code, once with HSE06 and twice with dielectric-dependent PBE0, 6 runs (106 atoms): 245 to 395 s each on 16 vCPUs (AMD EPYC).", "melt and quench of the insulator on the channel with PET-MAD, 10 runs (231 atoms): 935 to 1,271 s each on 16 vCPUs (AMD EPYC).", "r²SCAN relaxation of the stack in our DFT code, 10 runs (231 atoms): 268 to 1,085 s each on 16 vCPUs (AMD EPYC, Intel Xeon)."]}